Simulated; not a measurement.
{"formula": "K2B12H12", "space_group": "Fm-3", "property": "phonon spectrum", "method": {"name": "harmonic phonons by finite displacements in r²SCAN", "program": "The DFT code for the forces and phonopy 4.13 for the interpolation, with our own scripts for the force constants and sums", "known_error": "In our tests of r²SCAN on insulators without moments, the highest optical frequency at Γ, without any longitudinal shift, was typically 1.3% from the measured one (91 crystals) and the entropy at 298 K 1.2% (62), with nine in ten within about 6 and 4%, but one soft polar mode was 30% too low."}, "notes": ["The force constants are from frozen waves at 3 distinct wavevectors, on a superlattice that is at least 14 Å across.", "The LO–TO splitting is from Born charges and ε∞ found by perturbation theory with r²SCAN.", "The sums over the modes are given whether or not the crystal survives to each temperature, and leave out anharmonicity and thermal expansion.", "An instability between the calculated wavevectors could be missed, as could a weak one to a uniform strain.", "The Debye temperature is that of a Debye spectrum with the same mean frequency, and can lie far from the usual one, which rests on the sound waves.", "The dispersion's lines are in the reciprocal axes of the conventional cell, and run from Γ up to the wave that doubles the primitive cell. A point with * is interpolated, which is least sure for the lowest branches, and can make a real mode imaginary. At ζ = 0 the longitudinal modes have their shift for that direction.", "The remaining notes are on the crystal's structure and ground state.", "The gap in r²SCAN is typically 20 to 30% too narrow, by our tests."], "structure": {"cell": {"a": 10.551}, "sites": [["K", "8c", 0.25, 0.25, 0.25], ["B", "48h", 0, 0.0837, 0.1363], ["H", "48h", 0, 0.1414, 0.2339]], "relaxed_in": "r²SCAN", "starting_structure": "a measured one from the Crystallography Open Database"}, "values": {"has_imaginary_modes": false, "highest_frequency_cm-1": 2603, "optical_frequencies_at_gamma_cm-1": [93, 93, 93, 107, 107, 107, 120, 120, 120, 548, 548, 548, 556, 556, 597, 597, 599, 599, 599, 691, 691, 691, 699, 727, 727, 727, 766, 766, 766, 772, 776, 776, 776, 783, 793, 793, 793, 793, 793, 889, 889, 889, 918, 953, 953, 953, 953, 960, 960, 960, 967, 967, 986, 986, 986, 1002, 1002, 1002, 1005, 1005, 1095, 1095, 1095, 2553, 2553, 2553, 2566, 2566, 2566, 2575, 2575, 2575, 2575, 2575, 2603], "frequencies_at_zone_boundary_cm-1": {"L": [52, 52, 79, 79, 90, 102, 102, 106, 106, 109, 116, 116, 550, 550, 554, 555, 555, 591, 591, 598, 598, 598, 687, 689, 689, 696, 731, 733, 733, 766, 766, 767, 768, 776, 782, 782, 782, 786, 786, 794, 794, 795, 891, 891, 891, 918, 943, 952, 952, 957, 957, 957, 965, 967, 967, 986, 986, 986, 1002, 1003, 1003, 1004, 1004, 1097, 1097, 1098, 2554, 2556, 2556, 2560, 2560, 2570, 2575, 2575, 2577, 2577, 2589, 2600], "X": [53, 57, 63, 83, 83, 101, 103, 104, 105, 109, 115, 127, 549, 553, 554, 555, 555, 588, 594, 596, 596, 599, 686, 687, 692, 694, 727, 736, 738, 763, 766, 766, 768, 773, 779, 782, 787, 788, 790, 793, 793, 795, 889, 893, 894, 918, 945, 946, 946, 956, 960, 963, 965, 966, 968, 986, 986, 986, 1002, 1002, 1003, 1004, 1005, 1096, 1098, 1101, 2555, 2555, 2555, 2558, 2560, 2571, 2572, 2577, 2577, 2581, 2588, 2599]}, "dispersion_cm-1": {"(ζ, 0, 0)": {"ζ = 0": [0, 0, 0, 93, 93, 93, 107, 107, 120, 120, 120, 138, 548, 548, 548, 556, 556, 597, 597, 599, 599, 599, 691, 691, 691, 699, 727, 727, 728, 766, 766, 766, 772, 776, 776, 776, 783, 793, 793, 793, 793, 793, 889, 889, 889, 918, 953, 953, 953, 953, 960, 960, 960, 967, 967, 986, 986, 986, 1002, 1002, 1002, 1005, 1005, 1095, 1095, 1097, 2553, 2553, 2553, 2566, 2566, 2575, 2575, 2575, 2575, 2575, 2582, 2603], "ζ = 1/2*": [31, 35, 69, 84, 88, 92, 97, 108, 111, 116, 123, 129, 549, 550, 551, 555, 555, 592, 596, 597, 597, 599, 688, 689, 691, 696, 727, 732, 733, 765, 766, 766, 769, 775, 777, 781, 783, 790, 792, 793, 793, 794, 889, 891, 891, 918, 947, 949, 951, 957, 960, 961, 962, 966, 968, 985, 986, 986, 1002, 1002, 1002, 1005, 1005, 1096, 1096, 1099, 2553, 2554, 2555, 2561, 2563, 2573, 2574, 2576, 2576, 2578, 2584, 2602], "ζ = 1": [53, 57, 63, 83, 83, 101, 103, 104, 105, 109, 115, 127, 549, 553, 554, 555, 555, 588, 594, 596, 596, 599, 686, 687, 692, 694, 727, 736, 738, 763, 766, 766, 768, 773, 779, 782, 787, 788, 790, 793, 793, 795, 889, 893, 894, 918, 945, 946, 946, 956, 960, 963, 965, 966, 968, 986, 986, 986, 1002, 1002, 1003, 1004, 1005, 1096, 1098, 1101, 2555, 2555, 2555, 2558, 2560, 2571, 2572, 2577, 2577, 2581, 2588, 2599]}, "(ζ, ζ, 0)": {"ζ = 0": [0, 0, 0, 93, 93, 93, 107, 107, 120, 120, 120, 138, 548, 548, 548, 556, 556, 597, 597, 599, 599, 599, 691, 691, 691, 699, 727, 727, 728, 766, 766, 766, 772, 776, 776, 776, 783, 793, 793, 793, 793, 793, 889, 889, 889, 918, 953, 953, 953, 953, 960, 960, 960, 967, 967, 986, 986, 986, 1002, 1002, 1002, 1005, 1005, 1095, 1095, 1097, 2553, 2553, 2553, 2566, 2566, 2575, 2575, 2575, 2575, 2575, 2582, 2603], "ζ = 1/2*": [49, 51, 78, 84, 84, 96, 98, 101, 114, 115, 117, 117, 550, 551, 553, 555, 555, 592, 593, 597, 598, 598, 688, 689, 689, 695, 732, 733, 733, 765, 766, 766, 768, 775, 781, 782, 783, 787, 790, 793, 794, 794, 891, 891, 891, 918, 945, 949, 953, 954, 957, 963, 963, 967, 967, 986, 986, 986, 1002, 1003, 1003, 1004, 1004, 1097, 1097, 1098, 2554, 2555, 2557, 2560, 2562, 2568, 2573, 2575, 2578, 2582, 2585, 2601], "ζ = 1": [53, 57, 63, 83, 83, 101, 103, 104, 105, 109, 115, 127, 549, 553, 554, 555, 555, 588, 594, 596, 596, 599, 686, 687, 692, 694, 727, 736, 738, 763, 766, 766, 768, 773, 779, 782, 787, 788, 790, 793, 793, 795, 889, 893, 894, 918, 945, 946, 946, 956, 960, 963, 965, 966, 968, 986, 986, 986, 1002, 1002, 1003, 1004, 1005, 1096, 1098, 1101, 2555, 2555, 2555, 2558, 2560, 2571, 2572, 2577, 2577, 2581, 2588, 2599]}, "(ζ, ζ, ζ)": {"ζ = 0": [0, 0, 0, 93, 93, 93, 107, 107, 120, 120, 120, 138, 548, 548, 548, 556, 556, 597, 597, 599, 599, 599, 691, 691, 691, 699, 727, 727, 728, 766, 766, 766, 772, 776, 776, 776, 783, 793, 793, 793, 793, 793, 889, 889, 889, 918, 953, 953, 953, 953, 960, 960, 960, 967, 967, 986, 986, 986, 1002, 1002, 1002, 1005, 1005, 1095, 1095, 1097, 2553, 2553, 2553, 2566, 2566, 2575, 2575, 2575, 2575, 2575, 2582, 2603], "ζ = 1/4*": [31, 31, 58, 89, 89, 93, 105, 105, 112, 118, 118, 129, 549, 549, 551, 555, 555, 594, 594, 599, 599, 599, 689, 690, 690, 697, 729, 731, 731, 766, 766, 766, 770, 776, 778, 778, 783, 791, 791, 794, 794, 794, 890, 890, 890, 918, 946, 953, 953, 957, 958, 958, 962, 967, 967, 986, 986, 986, 1002, 1002, 1002, 1005, 1005, 1096, 1096, 1097, 2553, 2554, 2554, 2563, 2563, 2572, 2575, 2575, 2576, 2576, 2585, 2602], "ζ = 1/2": [52, 52, 79, 79, 90, 102, 102, 106, 106, 109, 116, 116, 550, 550, 554, 555, 555, 591, 591, 598, 598, 598, 687, 689, 689, 696, 731, 733, 733, 766, 766, 767, 768, 776, 782, 782, 782, 786, 786, 794, 794, 795, 891, 891, 891, 918, 943, 952, 952, 957, 957, 957, 965, 967, 967, 986, 986, 986, 1002, 1003, 1003, 1004, 1004, 1097, 1097, 1098, 2554, 2556, 2556, 2560, 2560, 2570, 2575, 2575, 2577, 2577, 2589, 2600]}}, "density_of_states": {"bin_width_cm-1": 200, "percent_of_modes": [15, 0, 13, 26, 21, 10, 0, 0, 0, 0, 0, 0, 15, 1]}, "mean_frequency_cm-1": 978, "mean_frequency_by_element_cm-1": {"K": 92, "B": 721, "H": 1382}, "debye_temperature_of_the_mean_frequency_K": 1876, "widest_gap_cm-1": 1452, "branch_groups": [{"branches": 12, "range_cm-1": [0, 138], "kinetic_energy_percent": {"K": 50, "B": 43}}, {"branches": 5, "range_cm-1": [548, 556], "kinetic_energy_percent": {"B": 86, "H": 14}}, {"branches": 5, "range_cm-1": [588, 599], "kinetic_energy_percent": {"B": 90, "H": 10}}, {"branches": 4, "range_cm-1": [686, 699], "kinetic_energy_percent": {"B": 72, "H": 28}}, {"branches": 3, "range_cm-1": [727, 738], "kinetic_energy_percent": {"B": 56, "H": 44}}, {"branches": 13, "range_cm-1": [763, 795], "kinetic_energy_percent": {"B": 59, "H": 41}}, {"branches": 3, "range_cm-1": [889, 894], "kinetic_energy_percent": {"B": 55, "H": 45}}, {"branches": 1, "range_cm-1": [918, 918], "kinetic_energy_percent": {"H": 63, "B": 37}}, {"branches": 9, "range_cm-1": [943, 968], "kinetic_energy_percent": {"H": 64, "B": 36}}, {"branches": 3, "range_cm-1": [985, 986], "kinetic_energy_percent": {"H": 54, "B": 46}}, {"branches": 5, "range_cm-1": [1002, 1005], "kinetic_energy_percent": {"H": 82, "B": 18}}, {"branches": 3, "range_cm-1": [1095, 1101], "kinetic_energy_percent": {"H": 58, "B": 42}}, {"branches": 11, "range_cm-1": [2553, 2589], "kinetic_energy_percent": {"H": 91}}, {"branches": 1, "range_cm-1": [2599, 2603], "kinetic_energy_percent": {"H": 91}}], "zero_point_energy_meV_per_atom": 181.8, "vibrational_free_energy_meV_per_atom": {"50 K": 182, "100 K": 180, "200 K": 175, "298 K": 168, "600 K": 124, "1000 K": 27}, "vibrational_entropy_J_per_K_mol_atoms": {"50 K": 1.3, "100 K": 3.3, "200 K": 6.2, "298 K": 9.2, "600 K": 18.4, "1000 K": 28.0}, "isochoric_heat_capacity_J_per_K_mol_atoms": {"50 K": 2.2, "100 K": 3.4, "200 K": 5.8, "298 K": 9.4, "600 K": 16.7, "1000 K": 20.5}, "isochoric_specific_heat_at_298_K_J_per_g_K": 1.12, "mean_on_site_force_constant_N_per_m": {"K": 21, "B": 446, "H": 152}, "rms_displacement_along_one_axis_at_298_K_Å": {"K": 0.18, "B": 0.152, "H": 0.211}, "rms_displacement_along_one_axis_at_0_K_Å": {"K": 0.072, "B": 0.068, "H": 0.14}}, "ground_state": {"method": "r²SCAN", "program": "dft", "energy_above_hull_meV_per_atom": 0, "magnetic_order": "none"}, "notes_on_the_results": {"notes": ["The optical frequencies at Γ are without the shift of the longitudinal modes, which takes none above the highest.", "The zone's boundary is listed only where a wave doubles the cell. The softest mode there has 59% of its kinetic energy on B and 36% on K, and moves the atoms mostly across the wavevector."]}, "run_times": {"this_property": ["r²SCAN single point (26 atoms, 4×4×4 k-mesh): 9 s on 4 vCPUs (AMD EPYC).", "r²SCAN single point, 34 runs: from 7 s (26 atoms, 4×4×4 k-mesh) to 30 s (52 atoms, 32 k-points) on 16 vCPUs, summing to 7.3 min.", "r²SCAN DFPT permittivity and Born charges with their ground state (26 atoms, 3×3×3 k-mesh, further k-points of its own for the field's response): 7 s on 16 vCPUs (AMD EPYC).", "phonopy, phonon spectrum and thermal properties from given force constants (26 atoms): 7 s on 4 vCPUs (AMD EPYC).", "phonopy, phonon density of states from given force constants (26 atoms): 4 s on 4 vCPUs (AMD EPYC).", "phonopy, phonon dispersion from given force constants (26 atoms): 2 s on 4 vCPUs (AMD EPYC).", "Together these used 2.0 vCPU-hours."]}}